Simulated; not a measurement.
{"formula": "SrSO4", "space_group": "Pnma", "property": "point defect", "of": {"defect": "Ba on Sr's site"}, "method": {"name": "HSE06 supercell at one k-point, with the atoms held where r²SCAN left them after a search in PBEsol, and corrected for its size", "program": "VASP 6.6.1, with our DFT code for the band gap and the permittivities, and pydefect 0.10.1 for the correction"}, "notes": ["Charges from +2 to −2 were calculated, in a supercell of 96 atoms whose images lie 10.8 Å apart. There, at one mean-value k-point, away from Γ, VASP relaxed 17 defect structures with PBEsol, and then, with r²SCAN, the best at each charge that the defect held. A relaxation stops, often at its first step in the second functional, once it is predicted to gain under 4 meV more in the first or 8 meV in the second, and that gain is counted. One that runs out of steps may have up to 50 meV left. The size correction (after Kumagai and Oba) uses a static permittivity of 8 to 38 by axis.", "An electron that might trap itself beside it wasn't sought.", "The remaining notes are on the crystal's structure and ground state.", "The gap in r²SCAN is typically 20 to 30% too narrow, by our tests."], "caution": "Some of these results are doubtful; see the notes after them.", "values": {"stable_charges": null, "transition_levels": null}, "structure": {"cell": {"a": 8.361, "b": 5.353, "c": 6.883}, "sites": [["Sr", "4c", 0.1838, 0.25, 0.1572], ["S", "4c", 0.0629, 0.25, 0.6842], ["O", "4c", 0.1952, 0.25, 0.542], ["O", "4c", 0.4057, 0.25, 0.9095], ["O", "8d", 0.0781, 0.0249, 0.8104]], "relaxed_in": "r²SCAN", "starting_structure": "a measured one from the Crystallography Open Database"}, "ground_state": {"method": "r²SCAN", "program": "our DFT code", "energy_above_hull_meV_per_atom": 0, "magnetic_order": "none"}, "notes_on_the_results": {"notes": ["VASP then ran HSE06 on four of the defect's structures and on the perfect cell, with the atoms held. Those are the states that were stable in r²SCAN or might become so, and the hybrid hasn't tested any other charge. The valence-band top is the perfect cell's highest level, moved by r²SCAN's step from its k-point to the true top, and the gap of 8.1 eV is HSE06's by our DFT code.", "Its levels in HSE06 aren't settled, since the study in r²SCAN, with self-interaction taken out, traps a hole on it, and the hybrid binds it less than that study does, and by under 0.6 eV if at all, on a structure from that study.", "Counting from the valence-band top, the study from r²SCAN's energies, in the same gap, has (+1/0) at 1.11 eV; (0/−2) at 6.33 eV. That study's energy at a charge of +1 isn't plain r²SCAN's, whose self-interaction tends to spread a carrier. The trapped hole's energy is taken from its orbital, as calculated in the same structure without that carrier. Not all of that study's levels are settled.", "These further numbers aren't settled. By HSE06's own states, at +1, 0, −1 and −2, (+1/0) lies 0.05 eV above the valence-band top, and (0/−2) lies 1.64 eV below the conduction-band bottom.", "Another form of this crystal is 2 meV per atom lower, so this one may be unstable to a distortion that this supercell can't hold."], "on_the_method": {"known_error": "This sort of defect wasn't checked systematically, but donors' levels deeper than 0.1 eV were 0.3 eV from measured ones on average, and anion vacancies' 0.5 eV."}}, "run_times": {"this_property": ["Our DFT code, r²SCAN single point (24 atoms, 36 k-points): 10 s on 4 vCPUs (AMD EPYC).", "Our DFT code, HSE06 single point with band energies (24 atoms, 24 k-points, bands at 3 k-points): 70 s on 16 vCPUs (AMD EPYC).", "Our DFT code, r²SCAN single point with band energies (24 atoms, 90 k-points, bands at 4 k-points): 19 s on 4 vCPUs (AMD EPYC).", "Our DFT code, r²SCAN DFPT Γ-point phonons, permittivity and Born charges with their ground state (24 atoms, 36 k-points, further k-points of its own for the field's response): 47 s on 16 vCPUs (AMD EPYC).", "pydefect, finite-size charge corrections, 25 runs: 2 to 6 s each on 4 vCPUs (AMD EPYC), summing to 78 s.", "Its runs, timed or not, include those on the perfect crystal, and the semilocal search for the defect's structures."]}}